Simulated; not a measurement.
{"formula": "Er2Os3Ga10", "space_group": "P4/mbm", "property": "plasma frequency and Fermi velocity", "method": {"name": "r²SCAN", "program": "Our DFT code and BoltzTraP2 26.3.1", "known_error": "In our tests on 28 metals, its plasma frequencies missed the measured ones by 13% in the median and were mostly too high, most of all in the magnets Fe and FeSn, at 1.7 and 2.6 times the measured."}, "notes": ["BoltzTraP2 interpolated the bands from 58 irreducible k-points. The sums over the Fermi surface are at 300 K, without spin–orbit coupling. The plasma frequency is Drude's, unscreened. All electrons are taken to have one mean free path λ, which isn't calculated. Correlations that make electrons heavier are left out.", "The remaining notes are on the crystal's structure and ground state.", "Er is calculated as trivalent, with its 4f electrons held in the core, so their moment and levels are left out. Its PAW file is pslibrary's, regenerated with an added f projector that was set by agreement with VASP.", "The ground state's values with spin–orbit coupling are our DFT code's without it, plus the changes that VASP finds in r²SCAN, since our DFT code can't add it with our PAW files that hold 4f electrons in the core."], "values": {"plasma_frequency_eV": 1.35, "rms_fermi_velocity_1e5_m_per_s": 2.45, "resistivity_times_mean_free_path_1e-16_ohm_m2": 73.6}, "structure": {"cell": {"a": 8.806, "c": 6.355}, "sites": [["Er", "4g", 0.1829, 0.6829, 0], ["Os", "2a", 0, 0, 0], ["Os", "4h", 0.1787, 0.6787, 0.5], ["Ga", "4f", 0, 0.5, 0.2844], ["Ga", "16l", 0.061, 0.2069, 0.2935]], "relaxed_in": "r²SCAN", "starting_structure": "a calculated one from the Materials Project"}, "ground_state": {"method": "r²SCAN", "program": "our DFT code", "energy_above_hull_meV_per_atom": 0, "magnetic_order_without_4f_moments": "none"}, "notes_on_the_results": {"notes": ["On their own k-mesh, these sums have 0.19 states per eV and atom at the Fermi level.", "The resistivity times λ is 73.9 × 10⁻¹⁶ Ω m² in the ab plane and 73.0 along c, with a harmonic mean of 73.6."]}, "run_times": {"this_property": ["Our DFT code, r²SCAN single point with band energies, 3 runs (30 atoms, 96 k-points): from 23 s (bands at 26 k-points) to 2.0 min (bands at 320 k-points) on 16 vCPUs (AMD EPYC), summing to 2.9 min.", "BoltzTraP2, band interpolation and Boltzmann transport, 2 runs (30 atoms, 7 bands): 2 s (58 irreducible k-points) and 3 s (26 irreducible k-points) on 4 vCPUs (AMD EPYC).", "Together these used 46 vCPU-minutes."]}}